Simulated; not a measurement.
{"formula": "ZrBe5", "space_group": "P6/mmm", "property": "surface energy and work function", "of": {"face": "(1 0 -1 1)", "terminations": ["half a plane of Be, with Be at 0.43 Å and Be at 0.87 Å beneath it as cut", "half a plane of Be, with ZrBe2 at 0.87 Å beneath it as cut"]}, "method": {"name": "r²SCAN on a slab", "program": "dft", "known_error": "In our r²SCAN tests, work functions were 0.2 eV too low on average and up to 0.7 (37 faces of 16 crystals), and five elements' mean surface energies within 21% of measurement; compounds' are untested."}, "notes": ["The surface stress is rough: in our test on one face of a metal, it went from 0.8 to 1.9 N/m with the mesh and the thickness.", "The cut leaves half of one plane on each side, and a face that ends in a whole plane can have very different values.", "The cut breaks 39.6 Be–Be (2.17 to 2.64 Å), 35.4 Zr–Be (2.64 to 2.86 Å) and 4.2 Zr–Zr (3.46 Å) bonds per nm², for the two new faces together.", "The slab's two sides differ, so its energy and stress are their means, and any pair of numbers is in the order of the terminations.", "The slab is bare and stoichiometric. A learned potential (PET-OMat) chose its cut and starting positions, from which r²SCAN relaxed it, with its middle held. A reconstruction may have been missed, and no other thickness was tried."], "values": {"mean_surface_energy_J_per_m2": 2.76, "work_function_eV": [4.55, 4.18], "mean_tensile_surface_stress_averaged_over_directions_N_per_m": 1.8, "outer_atoms_move_out_from_slab_middle_A": [{"Be": -0.18}, {"Be": -0.18}]}, "structure": {"cell": {"a": 4.566, "c": 3.456}, "sites": [["Zr", "1a", 0, 0, 0], ["Be", "2c", "1/3", "2/3", 0], ["Be", "3g", 0.5, 0, 0.5]], "relaxed_in": "r²SCAN", "starting_structure": "a calculated one from the Materials Project", "slab": {"atoms": 60, "thickness_A": 13.0, "surface_cell": {"a": 5.73, "b": 8.63, "gamma": 76.0}}}, "ground_state": {"method": "r²SCAN", "program": "dft", "energy_above_hull_meV_per_atom": 0, "magnetic_order": "none"}, "notes_on_the_results": {"notes": ["Another cut of this face gives 2.75 J/m², as the mean of its two sides.", "Another cut of this face gives 2.86 J/m²."]}, "run_times": {"this_property": ["The learned potential PET-OMat, first guess at the structure, which DFT may not use (6 atoms): 8 s on 4 vCPUs (AMD EPYC).", "The learned potential PET-OMat, screening and relaxations of candidate slabs, 3 runs (at most 112 atoms): from 41 s (1 face) to 2.8 min (12 faces) on 16 vCPUs (AMD EPYC), summing to 4.2 min.", "r²SCAN relaxation in a fixed cell, 5 runs (cell with vacuum): from 14 s (30 atoms, 64 k-points, 5 steps) to 2.5 min (60 atoms, 35 k-points, 6 steps) on 16 vCPUs, summing to 5.8 min.", "r²SCAN single point, 6 runs: from 17 s (30 atoms, 144 k-points, cell with vacuum) to 1.8 min (60 atoms, 70 k-points, cell with vacuum) on 16 vCPUs (Intel Xeon), summing to 5.2 min.", "r²SCAN single point, 3 runs (6 atoms): from 17 s (2,736 k-points) to 30 s (3,600 k-points) on 4 vCPUs (Intel Xeon), summing to 76 s.", "Together these used 4.1 vCPU-hours.", "These runs were for 5 cuts of its faces together."]}}